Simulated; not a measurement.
{"formula": "CoMnSc2O6", "space_group": "P2_1/c", "property": "relaxed structure and formation energy", "method": {"name": "r²SCAN+U (U = 2.3 eV on Co and 1.7 eV on Mn)", "program": "dft", "known_error": "On oxides and halides with a U in our tests, it missed measured formation enthalpies by 0.03 eV per atom and volumes by 1% on average. Its competing phases and elements may have used any of our builds. Put on one zero, their energies agreed within 0.13 meV per atom in nine of ten, but about one magnetic run in fifty ended in another state."}, "notes": ["A learned potential took the relaxation's first steps, and DFT finished it. No distortion of lower symmetry was looked for, except any that an order of spins or orbitals brings, so the crystal may be unstable against one.", "The hull is built from a list of measured and predicted phases of these elements, in the same method. Most of those were relaxed by a learned potential and then loosely by DFT, which in a few left the potential's cell as it was.", "The energies of the metals with a U, and of O₂, F₂ and Cl₂, each have a shift that is fitted to measured formation enthalpies.", "A label such as O1 counts that element's sites, in the structure's order.", "Our list of phases has no other structure of this formula, so none was compared.", "In our tests on oxides, the gap in r²SCAN with a U missed measured ones by 0.5 eV on average, and was about as often too wide as too narrow.", "r²SCAN+U can choose the wrong magnetic order, or give one to a crystal that really has none."], "caution": "Some of these results are doubtful; see the notes after them.", "values": {"formation_energy_eV_per_atom": -2.779, "energy_above_hull_meV_per_atom": 33, "band_gap_eV": 1.82, "gap_is_direct": false, "least_direct_gap_eV": 2.02, "density_g_per_cm3": 4.97, "volume_Å3_per_atom": 10.01, "magnetic_order": "ferromagnetic", "kind_of_order_is_decided_in_this_method": true, "net_moment_μB_per_formula_unit": 6.0, "dimensions_of_bonding": 3, "is_polar": false, "nearest_neighbours_Å": {"Mn–O": 1.88, "Co–O": 2.01, "Sc–O": 2.07}, "neighbours": {"Co": "6 O (2 at 2.01, 2 at 2.04 and 2 at 2.14 Å) [CoO₆ octahedron, angles 85 to 95°]", "Mn": "6 O (2 at 1.88, 2 at 1.91 and 2 at 1.92 Å) [MnO₆ octahedron]", "Sc": "8 O at 2.07 to 2.82 Å [1 more O at 3.16 Å]", "O1": "1 Mn at 1.88 Å, 1 Co at 2.01 Å and 3 Sc (1 at 2.11, 1 at 2.36 and 1 at 2.62 Å)", "O2": "1 Mn at 1.91 Å, 1 Co at 2.04 Å and 3 Sc (1 at 2.11, 1 at 2.27 and 1 at 2.82 Å)", "O3": "1 Mn at 1.92 Å, 2 Sc at 2.07 and 2.12 Å and 1 Co at 2.14 Å"}, "shortest_distances_of_other_pairs_Å": {"Co–Sc": 2.93, "Mn–Sc": 2.98, "Sc–Sc": 3.47, "Co–Mn": 3.66}, "lowest_mixture_of_other_formulas": [{"formula": "Sc2O3", "space_group": "Ia-3", "share_of_atoms": 0.5, "formation_energy_eV_per_atom": -3.946, "structure_is_from": "the Materials Project"}, {"formula": "CoMnO3", "space_group": "R-3", "share_of_atoms": 0.5, "formation_energy_eV_per_atom": -1.678, "structure_is_from": "the Materials Project"}], "energy_above_that_mixture_meV_per_atom": 33}, "structure": {"cell": {"a": 5.009, "b": 5.35, "c": 8.937, "beta": 123.25}, "sites": [["Co", "2a", 0, 0, 0], ["Mn", "2d", 0.5, 0, 0.5], ["Sc", "4e", 0.2153, 0.0736, 0.7444], ["O", "4e", 0.1329, 0.1839, 0.436], ["O", "4e", 0.2432, 0.7052, 0.419], ["O", "4e", 0.4074, 0.0647, 0.2647]], "relaxed_in": "r²SCAN+U (U = 2.3 eV on Co and 1.7 eV on Mn)", "before_relaxation": {"source": "a guess, made by putting other elements into a known structure and scaling its cell", "space_group": "P2_1/c", "cell": {"a": 5.078, "b": 5.415, "c": 9.03, "beta": 123.42}, "sites": [["Co", "2a", 0, 0, 0], ["Mn", "2d", 0.5, 0, 0.5], ["Sc", "4e", 0.2178, 0.0731, 0.7456], ["O", "4e", 0.1288, 0.1837, 0.4342], ["O", "4e", 0.2451, 0.7016, 0.4223], ["O", "4e", 0.402, 0.062, 0.261]]}}, "notes_on_the_results": {"notes": ["Through its 6 O, Co shares faces with 2 Sc, edges with 4 Sc, and corners with 6 Mn and 2 Sc. Through its 6 O, Mn shares faces with 2 Sc, edges with 4 Sc, and corners with 6 Co and 2 Sc. Through its 8 O, Sc shares faces with 1 Co and 1 Mn, edges with 2 Co, 2 Mn and 4 Sc, and corners with 1 Co, 1 Mn and 6 Sc.", "The formation energy is relative to Co's fitted energy, Mn's fitted energy, hcp Sc (ferromagnetic in r²SCAN, unlike the real metal; the moments lower that metal by about 40 meV per Sc atom) and O₂'s fitted energy.", "Occupations of the d shells' natural orbitals, out of 1 for each spin, with U = 2.3 eV on Co and 1.7 eV on Mn: Co, majority 1.00, 0.99 × 2, 0.98, 0.97 and minority 0.98 × 2, 0.15, 0.12, 0.04; Mn, majority 0.99 × 3, 0.51 × 2 and minority 0.31, 0.30, 0.13 × 2, 0.11.", "The electrons with a U may settle in several states, and this is the lowest that a search found in this cell.", "The band gap is indirect, from the zone-boundary point k = (0.5, 0, 0) to the zone-boundary point k = (0.5, 0.5, −0.5). Both edges of the gap belong to the majority spin. The least direct gap within one spin lies at the zone-boundary point k = (0.5, 0, 0). Here k is in the reciprocal axes of the conventional cell."]}, "run_times": {"relaxation_and_ground_state": ["The learned potential PET-OMat, first guess at the structure, which DFT may not use (20 atoms): 10 s on 4 vCPUs (AMD EPYC).", "r²SCAN+U single point, 9 runs (20 atoms): from 14 s (24 k-points, spin-polarised, light settings) to 53 s (60 k-points, spin-polarised) on 4 vCPUs (AMD EPYC), summing to 4.9 min.", "r²SCAN+U single point, 22 runs (spin-polarised): from 13 s (20 atoms, 72 k-points, light settings) to 1.7 min (40 atoms, 32 k-points, light settings) on 16 vCPUs (AMD EPYC), summing to 14 min.", "r²SCAN+U search for the lowest filling of the orbitals, 3 runs (20 atoms, spin-polarised, light settings): from 27 s (12 k-points) to 16 min (18 k-points) on 4 vCPUs (AMD EPYC), summing to 21 min.", "r²SCAN+U relaxation, 5 runs (spin-polarised): from 19 s (20 atoms, 60 k-points, 8 steps) to 78 s (40 atoms, 32 k-points, 5 steps) on 16 vCPUs (AMD EPYC), summing to 3.0 min.", "r²SCAN+U single point with band energies, 3 runs (20 atoms, 192 k-points, spin-polarised): from 22 s (bands at 10 k-points) to 46 s (bands at 45 k-points) on 16 vCPUs, summing to 96 s.", "Together these used 6.8 vCPU-hours."]}}